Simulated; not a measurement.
{"step": "Si2Cl6* → SiCl2SiCl3* + Cl*", "covered_by": "Si*, 18 in the cell, or 16.1 a nm²", "face": "CoSi₂(111)", "about": "Part of a network of reactions for the thermal atomic layer deposition of CoSi2 on itself. The slab was cut from the crystal at rev-vdW-DF2's lattice (a = 5.349 Å), and is 10.7 Å thick, with its lowest 50% of atoms held and Si outermost. In rev-vdW-DF2 it had the lowest surface energy of 18 endings of 9 low-index faces that aren't polar, each in its smallest cell, at chemical potentials midway between those of the film's equilibria with its two neighbouring solids. In rev-vdW-DF2's tests of this slab with Cl, CO and an adatom, a finer k-mesh than the energies' moved an energy of adsorption by up to 0.02 eV (1.6%), a wider cell (where the site was the same) by 0.01 eV (1.2%), and more held layers by 0.09 eV (7.5%), where the percentages are of those energies' mean size.", "method": "Plane-wave PAW DFT in our DFT code. rev-vdW-DF2 made the structures and vibrations, from starts that learned potentials proposed, and r²SCAN+rVV10, optB88-vdW and RPBE are single points on those structures. optB88-vdW is close kin to rev-vdW-DF2, so their agreement shows little. RPBE has no dispersion, so it binds large fragments too weakly, to the slab and to each other. A star marks what is adsorbed. Energies are electronic, with no zero-point energy unless they say so. PET-MAD ran with D3 dispersion. The slab is Co36Si72, with its lowest 54 atoms held, in a cell of 1.12 nm² by 32.5 Å, with a dipole correction. Its k-mesh is 2×2 shifted for structures and 3×3 shifted for energies, which are extrapolated from a Gaussian smearing of 0.2 eV. Each energy had a search for lower electronic states. rev-vdW-DF2's also tested for a magnet, and the other methods have spin only where it found one. In a bond or a structure the slab's atoms are marked (s) and the layer's (l), and z is from the slab's highest atom under the layer alone. Atoms count as bonded within 1.22 times the sum of their covalent radii plus 0.1 Å, and hollows of different stacking aren't told apart. Wavenumbers are with the slab held still, so by the reduced mass the stretch of a bond to one of its atoms is too low, by up to about half where that atom is much the lighter. The layer is held still too, so the stretch of a heavy atom's bond to one of its light atoms can be several times too low. The layer serves as the surface. Its atoms stay near their places in the lowest arrangement found in which all touch the slab, and none of the slab's moves by over about 1.8 Å. Each energy is taken against that layer alone. Whatever the equation names is added to the whole layer. Whether such a layer would form, or last at a process's temperature, isn't tested here. Each reactant and product is at its lowest found, in a cell of its own with the whole layer. But Si2Cl6* was sought by landing the free molecule, so a lower form may lie behind a barrier. A path may pass through such a form, and the values still count from the given one.", "the_layer_alone_in_rev-vdW-DF2": {"copies_by_their_bonds": {"Si to 1 Si": 9, "Si to 1 Co and 3 Si": 9}, "contacts_of_bonding_length_between_copies": {"Si–Si": 27}}, "search": "The learned potential PET-MAD began 18 scans and 40 guesses with the bonds half made, and refined the lowest. DFT tried 2 of its lowest paths, and a lower one may exist. Moves between sites are taken to be faster than the step.", "known_errors": ["Against 15 barriers of small molecules on Ru, Rh, Ir and NiAl, derived from measurements (three are those of functionals that match molecular beams, one of them RPBE), the mean absolute error was 0.41 eV (46% of the mean size) in rev-vdW-DF2, 0.50 (55%) in r²SCAN+rVV10, 0.35 (39%) in optB88-vdW and 0.16 (18%) in RPBE. On average rev-vdW-DF2 put the 7 from the gas 0.56 eV (77%) too low, the 5 splittings on the surface 0.29 eV (31%) too low and the 3 recombinations 0.28 eV (22%) too high. In rev-vdW-DF2, 29 differences between them of over 0.2 eV (0.87 on average) were 58% off, and 86% had the right sign. So rev-vdW-DF2 missed our pass mark (0.2 eV and 25%, with differences under 50% off and 85% right in sign). RPBE met it. Trends between faces are barely tested. No measured case had a halogen, a precursor or a large ligand, or was on Mo or a silicide.", "That check is of clean faces. Among spectators only two values were checked, water's binding among O on Ru and CO's barrier to burning among O on Rh (with 0.44 of a layer, against the measured 0.5), and the mean absolute error was 0.18 eV (20% of the mean size) in rev-vdW-DF2, 0.33 (37%) in r²SCAN+rVV10, 0.18 (21%) in optB88-vdW and 0.27 (30%) in RPBE. These are too few for a pass.", "A lower arrangement may exist. A fragment that is no step's reactant has seldom had such a start.", "Of 161 random states and tops on covered faces, a search twice as long from another seed found one lower by over 0.1 eV for 29 (18%), by 1.12 eV at most, and only a higher one for 25. It found one for 1 of the 2 that had none.", "In 14 random cases with no spin in the narrower cells, VASP's r²SCAN+rVV10 gave the saddles' heights over their two ends within 0.008 eV of this program's on average (1.0% of their mean size), and 0.04 eV at worst."], "outcome": "The top is a saddle that was converged on DFT's forces, with a negative curvature along its mode. DFT relaxations from its two sides gave the structures before and after it. Those could stop at 0.05 eV/Å, so either may be a shelf and no true minimum.", "top_above_the_reactants_eV": {"covered": {"rev-vdW-DF2": 0.73, "r²SCAN+rVV10": 0.86, "optB88-vdW": 0.76, "RPBE": 1.21, "range": "0.48 eV, 54% of their mean size (0.13 eV without RPBE)"}, "clean": {"rev-vdW-DF2": 0.85, "r²SCAN+rVV10": 0.83, "optB88-vdW": 0.93, "RPBE": 1.33}}, "top_above_the_free_molecule_eV": {"covered": {"rev-vdW-DF2": 0.26, "r²SCAN+rVV10": 0.37, "optB88-vdW": 0.13, "RPBE": 1.61, "range": "1.48 eV, 250% of their mean size (0.24 eV without RPBE)", "signs": "agree"}, "clean": {"rev-vdW-DF2": 0.36, "r²SCAN+rVV10": 0.32, "optB88-vdW": 0.28, "RPBE": 1.71}}, "rise_of_the_top_from_the_clean_face_eV": {"rev-vdW-DF2": -0.1, "r²SCAN+rVV10": 0.05, "optB88-vdW": -0.15, "RPBE": -0.09, "range": "0.20 eV, of values near zero (0.20 eV without RPBE)", "signs": "differ"}, "rates": {"about": "By transition-state theory, at kT/h over the highest in free energy of the top and the two sides, with no tunnelling, diffusion or count of equivalent paths. Where two fragments meet, a constant is per site, and is to be multiplied by both coverages. The adsorbate's atoms vibrate harmonically on a rigid slab, with imaginary modes and those under 50 cm⁻¹ raised to that, which understates the entropy of what is loosely bound. They leave out the layer's own vibrations and the entropy of its arrangements. The products apart have no energy here, so no rise to them is counted.", "°C": [200, 300, 400], "forward": {"rev-vdW-DF2_zero_point_change_to_the_top_eV": -0.03, "rev-vdW-DF2_prefactor_over_the_top_at_300_°C_per_s": "1.3e+12", "log10_rate_constant_per_s": {"rev-vdW-DF2": [4.5, 5.9, 6.8], "r²SCAN+rVV10": [3.3, 4.8, 5.9], "optB88-vdW": [4.3, 5.7, 6.6], "RPBE": [-0.5, 1.7, 3.3], "range": [5.0, 4.2, 3.5], "range_without_RPBE": [1.2, 1.1, 0.9]}}, "from_the_gas": {"about": "Of an ideal gas that is trapped at every collision, and then either leaves or takes this step, on 15 sites a nm².", "collisions_per_site_and_s_at_10_Pa": [4900.0, 4500.0, 4100.0], "log10_chance_per_collision": {"rev-vdW-DF2": [-8.1, -7.4, -6.9], "r²SCAN+rVV10": [-9.2, -8.4, -7.7], "optB88-vdW": [-6.7, -6.3, -5.9], "RPBE": [-22.5, -19.3, -17.0], "range": [15.8, 13.0, 11.1], "range_without_RPBE": [2.5, 2.1, 1.8]}}}, "in_rev-vdW-DF2": {"apart": {"Si2Cl6*": "no bond to the slab", "Cl*": "Cl to 1 Si"}, "along_the_path": {"before": {"eV_against_the_top_on_the_structures_mesh": -0.72, "parting_Si2–Cl3_Å": 2.05, "bonded": "no bond to the slab"}, "top": {"eV_against_the_top_on_the_structures_mesh": 0.0, "parting_Si2–Cl3_Å": 2.17, "bonded": "Si to 1 Si"}, "after": {"eV_against_the_top_on_the_structures_mesh": -1.58, "parting_Si2–Cl3_Å": 4.23, "bonded": "Si to 1 Si; Cl to 1 Si"}}, "at_the_top": {"bonds_to_the_slab_Å": {"Si2–Si(l)": [2.76]}, "own_bonds_Å": {"Cl1–Si2": 2.15, "Si2–Cl3": 2.17, "Si2–Cl4": 2.11, "Si2–Si5": 2.37, "Si5–Cl6": 2.04, "Si5–Cl7": 2.06, "Si5–Cl8": 2.07}, "bader_charge_e": -0.37, "bader_charges_e": {"Cl1": -0.71, "Si2": 1.86, "Cl3": -0.7, "Cl4": -0.71, "Si5": 2.06, "Cl6": -0.71, "Cl7": -0.74, "Cl8": -0.73}, "work_function_eV": {"the_layer_alone": 5.13, "with_it": 5.7}, "wavenumbers_cm-1": "68i 15 25 31 39 43 68 81 90 109 124 125 154 177 184 224 226 281 368 441 447 534 539 570", "structure_Å": "Cl1 0.00 0.00 5.19; Si2 -2.12 -0.19 5.50; Cl3 -3.92 -1.29 4.97; Cl4 -1.87 -1.31 7.27; Si5 -2.95 1.89 6.28; Cl6 -2.89 1.99 8.32; Cl7 -1.86 3.48 5.55; Cl8 -4.91 2.15 5.69; Si(l) -2.08 0.17 2.76"}}, "notes": ["Si2Cl6* is taken as it lands from the gas, with no full bond from its Si to the slab. A form with one may be much lower, and may be the one in which it lands on another face.", "In RPBE the reactant lies above the free molecule at this structure, so barriers and rates from that state mean little there."], "run_times": ["a search for a fragment's layers with the learned potential PET-MAD (134 atoms): 4,875 s on 16 vCPUs (AMD EPYC).", "anneals by molecular dynamics, and relaxations with a learned potential, and not DFT (126 atoms): 145 s on one shared H100.", "relaxations with a learned potential, and not DFT (126 atoms): 2 s on one shared H100.", "rev-vdW-DF2 relaxation of a slab in our DFT code, 2 runs (126 atoms): 55 to 87 s each on 16 vCPUs (AMD EPYC).", "rev-vdW-DF2 single point on a slab in our DFT code, with a search for lower electronic states, 4 runs (126 to 134 atoms): 41 to 482 s each on 16 vCPUs (AMD EPYC).", "a search for a fragment's poses with the learned potential PET-MAD (134 atoms): 692 s on 16 vCPUs (AMD EPYC).", "a search for a step's saddles with the learned potential PET-MAD (134 atoms): 3,369 s on 16 vCPUs (Intel Xeon).", "rev-vdW-DF2 search for a saddle and its ends in our DFT code, with the learned potential PET-MAD choosing the steps (134 atoms): 1,218 s on 16 vCPUs (AMD EPYC).", "r²SCAN+rVV10 single point on a slab in our DFT code, with a search for lower electronic states, 2 runs (126 to 134 atoms): 258 to 480 s each on 16 vCPUs (AMD EPYC, Intel Xeon).", "optB88-vdW single point on a slab in our DFT code, with a search for lower electronic states, 2 runs (126 to 134 atoms): 83 to 175 s each on 16 vCPUs (AMD EPYC, Intel Xeon).", "RPBE single point on a slab in our DFT code, with a search for lower electronic states, 2 runs (126 to 134 atoms): 53 to 68 s each on 16 vCPUs (AMD EPYC).", "rev-vdW-DF2 force constants of an adsorbate by finite differences in our DFT code, 2 runs (134 atoms): 606 to 896 s each on 16 vCPUs (Intel Xeon)."]}